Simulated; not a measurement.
{"formula": "Sr2LaAgTe4", "space_group": "P2/m", "property": "band gap", "method": {"name": "HSE06, without phonons or spin–orbit coupling, but for the values that name the coupling", "program": "dft", "known_error": "In our tests on 80 compounds of Cu or Ag, HSE06 missed the measured gap by 0.35 eV on average, and was usually too narrow."}, "notes": ["HSE06's band edges were sought on its k-mesh, at points where the ground state's bands lie at or near their edges, and where its own levels pointed to a narrower gap. So a place that symmetry doesn't fix is usually taken from those bands, and is only rough.", "The change that spin–orbit coupling makes to the gap is from HSE06 made self-consistent with it.", "Coordinates of k are in the reciprocal axes of the conventional cell."], "values": {"band_gap_eV": 1.22, "gap_type": "indirect", "valence_top_at": "zone-boundary point k = (0.5, 0, 0)", "conduction_bottom_at": "Γ", "least_direct_gap_eV": 1.58, "least_direct_gap_at": "near k = (0.01, 0.05, −0.01)", "band_gap_with_spin_orbit_eV": 1.15, "least_direct_gap_with_spin_orbit_eV": 1.33}, "structure": {"cell": {"a": 7.902, "b": 4.625, "c": 7.989, "beta": 109.94}, "sites": [["Ag", "1a", 0, 0, 0], ["Sr", "1f", 0, 0.5, 0.5], ["Sr", "1g", 0.5, 0, 0.5], ["La", "1e", 0.5, 0.5, 0], ["Te", "2m", 0.2514, 0, 0.7587], ["Te", "2n", 0.2382, 0.5, 0.2306]], "relaxed_in": "r²SCAN+rVV10", "starting_structure": "a calculated one from the Alexandria database"}, "ground_state": {"method": "r²SCAN+rVV10", "program": "dft", "energy_above_hull_meV_per_atom": 107, "band_gap_eV": 0.88, "band_gap_with_spin_orbit_eV": 0.84, "magnetic_order": "none"}, "run_times": {"this_property": ["HSE06 single point with band energies, 2 runs (8 atoms): 14 s (18 k-points, bands at 2 k-points) and 23 s (54 k-points, bands at 9 k-points) on 16 vCPUs (AMD EPYC).", "HSE06 single point (8 atoms, 54 k-points): 21 s on 16 vCPUs (AMD EPYC).", "HSE06+SOC single point with band energies (8 atoms, 18 k-points, bands at 2 k-points): 65 s on 16 vCPUs (AMD EPYC).", "Together these used 33 vCPU-minutes."]}}